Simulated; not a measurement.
{"formula": "Ta5Ru6Al", "space_group": "Immm", "property": "orbital make-up of the electronic states", "method": {"name": "r²SCAN, with Löwdin's projections of the states", "program": "our DFT code", "known_error": "In our tests on 61 crystals, our DFT code and VASP agreed within 0.05 eV on a centre and 1 point on a share nine times in ten, but another choice of orbitals often changes a share by 10 to 60% of itself, and typically moves a centre by 0.1 eV, or by 0.3 for an early metal's d and 0.7 for a metal's p."}, "notes": ["Our DFT code projects the states on free atoms' orbitals, made orthogonal by Löwdin's method, and our own script averages over energy, so counts and shares are approximate.", "A shell's centre is the mean energy of the middle 80% of its filled states, over all its element's atoms, and its marks are the means around their 10% and 90% points. Its count includes its share of the bonds, so a formally empty shell has one too.", "Energies are from the Fermi level, and states are counted down to −12 eV, or −17 for Ta 5d and Al 3p. A shell may have gaps between its marks, so its centre is a mean and needn't be a level. Weight in a distant band can pull a mark far out, and the centre too.", "Densities of states are of both spins, and are converged to about 5%, except beside narrow peaks and in dips. Those at the Fermi level are averaged over about 0.1 eV, so beside a steep edge they take in its tail.", "The rest of the states lies in shells that aren't named, such as most elements' outer s, or in no orbital, as between the atoms. Most metals' empty p shells aren't projected on, so their neighbours' counts and shares take in part of that weight.", "These states are calculated without spin–orbit coupling, which would split Ta 5d."], "structure": {"cell": {"a": 4.332, "b": 6.559, "c": 12.923}, "sites": [["Ta", "2a", 0, 0, 0], ["Ta", "4i", 0, 0, 0.331], ["Ta", "4j", 0.5, 0, 0.1543], ["Ru", "4h", 0, 0.2288, 0.5], ["Ru", "8l", 0, 0.2615, 0.1677], ["Al", "2d", 0.5, 0, 0.5]], "relaxed_in": "r²SCAN", "starting_structure": "a calculated one from the Alexandria database"}, "values": {"filled_shells": {"Ta 5d": {"electrons_per_atom": 3.8, "centre_eV": -3.42, "lower_mark_eV": -5.5, "upper_mark_eV": -0.8}, "Ru 4d": {"electrons_per_atom": 7.3, "centre_eV": -3.32, "lower_mark_eV": -5.3, "upper_mark_eV": -1.5}, "Al 3p": {"electrons_per_atom": 2.3, "centre_eV": -4.0, "lower_mark_eV": -6.4, "upper_mark_eV": -1.1}}, "states_at_the_fermi_level_per_eV_per_atom": 0.64, "mean_states_per_eV_per_atom_in_ranges_from_the_fermi_level": {"−1.5 to 0 eV": 0.48, "−0.3 to 0 eV": 0.59, "0 to 0.3 eV": 0.69, "0 to 1.5 eV": 0.93}, "shares_at_the_fermi_level_percent": {"Ru 4d": 45, "Ta 5d": 42, "Al 3p": 3, "the rest": 10}, "states_at_the_fermi_level_per_eV_per_atom_of_its_element": {"Ta 5d": 0.65, "Ru 4d": 0.58, "Al 3p": 0.23}}, "ground_state": {"method": "r²SCAN", "program": "our DFT code", "energy_above_hull_meV_per_atom": 61, "magnetic_order": "none"}, "notes_on_the_results": {"notes": ["Within 1.5 eV of the Fermi level the density of states, per eV and atom and averaged over about 0.1 eV, is highest (1.26) at +1.20 eV. Within 1.5 eV of the Fermi level it is lowest (0.23) at −0.75 eV."]}, "run_times": {"this_property": ["Our DFT code, r²SCAN single point with density of states (12 atoms, 9×9×9 k-mesh, 16×16×16 k-mesh for the density of states): 70 s on 16 vCPUs (AMD EPYC)."]}}